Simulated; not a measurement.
{"material": "amorphous Hf₃₃Al₂₄La₂₃Y₂₀ oxynitride with 35% N", "family": "amorphous high-κ oxides", "design": {"base": "Hf", "second": "La", "second_percent": 23, "third": "Y", "third_percent": 20, "fourth": "Al", "fourth_percent": 24, "nitrogen": 35}, "nominal_atomic_percent": {"Al": 9.93, "Hf": 13.65, "La": 9.52, "N": 20.52, "O": 38.11, "Y": 8.27}, "method": "One cell of this glass, which learned potentials quenched from the melt and DFT then relaxed. One cell's values scatter about the glass's. Springs kept the hot anions from pairing. So fast a quench leaves more disorder than a real glass has, and the composition may really crystallise or unmix. VASP then calculated the cells in r²SCAN+rVV10 at one k-point, without spin. A cell counts as relaxed if no force is over 0.15 eV/Å. A learned potential proposes how the ions follow a strain or a field, and directions in which it slides are pinned. That can leave one cell's modulus a fifth too high. The moduli are Voigt's averages, an upper bound. Neighbours are counted within 1.32 times the cation's usual distance to its three nearest anions, and their means are over the cations. The mean bond length averages each kind of bond's median. The formation energy is from the elements' crystals and molecules, whose runs had their own cutoff and k-meshes, with no correction. The electrons' responses are plain r²SCAN's. The spectrum is of independent electrons on a finer mesh, with the empty bands raised by HSE06's shift. Tauc's line is fitted where α is 30,000 to 200,000 per cm, and no gap is given where it ends well below the cells' lowest transitions. The index is at 633 nm, from ε∞ in a finite field, with that spectrum's dispersion.", "check_against_measurements": {"summary": "Against measurements on dense films and bulk glasses of oxides and oxynitrides, this method's mean error, and its root-mean-square error in a change, were: density 1% low and 5% (45 cases); Young's modulus 18% low and 21% (29 cases); index 1% high and 3% (34 cases); dielectric constant κ 3% low and 37% (76 cases); Tauc gap 13% low and 23% (31 cases, and 1 with no value). Over amorphous materials of all sorts, they were 1% high and 2% for 50 bond lengths, and 1% high and 13% for 53 coordination numbers. No formation energy or thermal conductivity was compared.", "properties": {"density": {"bar": "met", "least_change_taken_as_resolved": "12%"}, "Young's modulus": {"bar": "missed, with an error in a change of 21% (23% among films), against a bar of 11% and 64% for predicting no change", "least_change_taken_as_resolved": "26%"}, "refractive index": {"bar": "missed, with an error in a change of 4.1% among films, against a bar of 3.5% and 19% for predicting no change", "least_change_taken_as_resolved": "7%"}, "dielectric constant κ": {"bar": "missed, with an error in a change of 37% (45% among films), against a bar of 15% and 90% for predicting no change", "least_change_taken_as_resolved": "57%"}, "Tauc gap": {"bar": "missed, with an error in a change of 23%, against a bar of 9% and 39% for predicting no change", "least_change_taken_as_resolved": "26%"}, "mean bond length": {"bar": "missed, with an error in a change of 2.7% among films, against a bar of 2% and 22% for predicting no change", "least_change_taken_as_resolved": "4%"}, "mean coordination number": {"bar": "missed, with an error in a change of 13% (15% among films), against a bar of 10% and 69% for predicting no change", "least_change_taken_as_resolved": "17%"}}}, "atoms_in_the_cell": {"Al": 10, "Hf": 14, "La": 9, "N": 21, "O": 37, "Y": 8}, "density_g_per_cm3": 6.615, "youngs_modulus_gpa": 111.424, "mean_coordination": 5.463, "mean_bond_length_angstrom": 2.207, "formation_energy_ev_per_atom": -2.852, "bulk_modulus_gpa": 111.867, "shear_modulus_gpa": 41.763, "failures": [], "structure_from_the_learned_potential": {"cubic_cell_side_angstrom": 11.217, "positions_angstrom": {"Al": [[1.686, 4.169, 1.212], [9.121, 4.402, 5.769], [2.673, 1.497, 0.239], [8.548, 0.645, 0.286], [4.07, 9.401, 9.19], [8.573, 7.051, 7.262], [8.616, 4.799, 9.419], [10.928, 2.728, 10.613], [11.017, 6.226, 5.49], [1.35, 10.047, 10.59]], "Hf": [[5.171, 1.722, 1.831], [9.066, 9.529, 9.842], [6.579, 3.977, 7.896], [6.973, 10.897, 3.16], [6.058, 9.017, 0.769], [6.494, 6.877, 9.912], [10.13, 6.157, 0.349], [2.106, 4.776, 4.306], [1.209, 7.208, 2.361], [3.769, 3.064, 6.535], [2.956, 10.007, 2.312], [8.952, 1.806, 8.535], [1.903, 8.914, 5.421], [3.538, 3.785, 10.006]], "La": [[0.425, 8.041, 8.463], [10.255, 2.653, 2.956], [8.696, 6.998, 3.278], [0.823, 4.19, 7.988], [3.703, 6.384, 7.243], [5.366, 8.205, 4.179], [9.669, 10.009, 5.925], [5.762, 0.805, 9.624], [1.569, 0.664, 8.102]], "N": [[7.594, 3.225, 9.629], [5.375, 7.093, 0.464], [1.111, 7.209, 6.292], [3.204, 0.844, 1.892], [8.372, 3.359, 7.047], [2.451, 4.595, 6.295], [4.402, 2.236, 11.024], [6.84, 0.706, 1.178], [10.917, 2.122, 8.847], [9.146, 6.297, 5.697], [1.489, 2.943, 11.112], [7.617, 5.881, 8.264], [8.192, 0.257, 9.696], [9.586, 2.19, 0.617], [5.857, 1.383, 3.886], [1.319, 3.499, 2.892], [9.194, 8.636, 7.809], [2.878, 2.796, 8.356], [7.367, 8.551, 10.414], [4.96, 9.693, 2.474], [2.372, 8.829, 9.615]], "O": [[0.852, 5.741, 0.881], [5.737, 2.058, 7.043], [3.253, 4.901, 0.619], [2.244, 0.308, 10.259], [8.062, 5.676, 10.903], [3.8, 3.493, 4.23], [4.904, 10.058, 10.631], [10.307, 4.598, 10.028], [10.523, 7.644, 1.756], [6.238, 6.07, 3.608], [10.192, 7.612, 10.256], [8.827, 0.634, 6.914], [7.383, 8.871, 2.466], [8.676, 0.429, 3.9], [9.277, 4.979, 1.857], [1.178, 10.05, 1.097], [6.473, 10.068, 5.07], [11.139, 10.141, 9.527], [4.319, 10.689, 8.004], [4.813, 7.742, 8.958], [5.082, 4.885, 9.219], [0.396, 6.074, 3.834], [3.082, 6.277, 3.411], [1.312, 8.901, 3.477], [10.922, 4.388, 5.758], [3.037, 10.502, 4.34], [2.327, 5.684, 9.134], [8.295, 3.566, 4.383], [5.324, 4.635, 6.338], [0.849, 10.08, 6.602], [3.812, 8.493, 5.966], [5.898, 3.708, 1.969], [2.92, 1.345, 5.958], [9.364, 10.334, 0.656], [9.758, 8.834, 4.059], [2.795, 7.998, 1.406], [0.26, 0.729, 3.422]], "Y": [[2.255, 1.528, 3.794], [7.791, 3.664, 0.71], [3.209, 7.047, 10.696], [4.739, 5.673, 1.967], [10.605, 10.091, 2.422], [7.62, 1.668, 5.535], [6.006, 3.96, 4.244], [4.638, 11.1, 5.85]]}}, "structure_relaxed_by_dft": {"cubic_cell_side_angstrom": 11.213, "positions_angstrom": {"Al": [[1.681, 4.176, 1.2], [9.119, 4.385, 5.758], [2.678, 1.5, 0.243], [8.546, 0.649, 0.283], [4.072, 9.395, 9.182], [8.566, 7.06, 7.257], [8.619, 4.795, 9.426], [10.931, 2.727, 10.604], [11.004, 6.226, 5.481], [1.355, 10.04, 10.586]], "Hf": [[5.162, 1.735, 1.841], [9.061, 9.531, 9.829], [6.572, 3.989, 7.899], [6.984, 10.912, 3.147], [6.089, 9.01, 0.771], [6.497, 6.862, 9.901], [10.113, 6.164, 0.344], [2.06, 4.778, 4.315], [1.2, 7.197, 2.355], [3.771, 3.056, 6.538], [2.952, 9.994, 2.318], [8.949, 1.818, 8.521], [1.915, 8.898, 5.406], [3.526, 3.791, 10.015]], "La": [[0.428, 8.05, 8.445], [10.252, 2.628, 2.957], [8.693, 6.977, 3.281], [0.82, 4.197, 7.988], [3.689, 6.38, 7.246], [5.406, 8.225, 4.205], [9.705, 10.029, 5.923], [5.752, 0.805, 9.639], [1.59, 0.659, 8.113]], "N": [[7.589, 3.218, 9.627], [5.396, 7.083, 0.461], [1.124, 7.193, 6.276], [3.205, 0.834, 1.893], [8.36, 3.351, 7.032], [2.443, 4.571, 6.298], [4.403, 2.25, 11.04], [6.841, 0.723, 1.178], [10.92, 2.124, 8.83], [9.143, 6.281, 5.71], [1.5, 2.946, 11.094], [7.626, 5.873, 8.258], [8.177, 0.264, 9.691], [9.591, 2.193, 0.623], [5.832, 1.385, 3.89], [1.313, 3.491, 2.88], [9.199, 8.65, 7.794], [2.889, 2.793, 8.356], [7.384, 8.53, 10.416], [4.952, 9.641, 2.474], [2.368, 8.827, 9.596]], "O": [[0.84, 5.737, 0.872], [5.737, 2.069, 7.04], [3.249, 4.915, 0.619], [2.26, 0.302, 10.27], [8.059, 5.668, 10.896], [3.776, 3.504, 4.228], [4.904, 10.032, 10.633], [10.308, 4.586, 10.035], [10.503, 7.652, 1.739], [6.232, 6.075, 3.623], [10.19, 7.597, 10.221], [8.821, 0.634, 6.908], [7.4, 8.891, 2.472], [8.689, 0.454, 3.869], [9.249, 5.005, 1.864], [1.175, 10.028, 1.095], [6.505, 10.105, 5.076], [11.134, 10.146, 9.536], [4.32, 10.692, 8.009], [4.818, 7.742, 8.94], [5.083, 4.888, 9.223], [0.355, 6.077, 3.823], [3.021, 6.283, 3.407], [1.309, 8.888, 3.47], [10.925, 4.372, 5.725], [3.057, 10.483, 4.335], [2.318, 5.683, 9.132], [8.296, 3.557, 4.365], [5.319, 4.644, 6.344], [0.884, 10.062, 6.611], [3.809, 8.487, 5.98], [5.875, 3.715, 1.981], [2.907, 1.344, 5.964], [9.351, 10.336, 0.652], [9.759, 8.825, 4.073], [2.793, 7.979, 1.395], [0.27, 0.706, 3.441]], "Y": [[2.264, 1.534, 3.793], [7.777, 3.665, 0.721], [3.213, 7.044, 10.692], [4.718, 5.7, 1.988], [10.592, 10.072, 2.412], [7.613, 1.66, 5.525], [5.996, 3.957, 4.244], [4.636, 11.097, 5.857]]}}, "run_times": ["melt and quench on the learned potential PET-MAD-S 1.6 (with VASP's single points, to correct its pressure), 6 runs (97 to 104 atoms): 6,064 to 10,354 s each on 4 vCPUs (AMD EPYC).", "r²SCAN+rVV10 relaxation in VASP, 6 runs (97 to 104 atoms): 412 to 1,745 s each on 16 vCPUs (AMD EPYC, Intel Xeon).", "r²SCAN response to a field in VASP, 4 runs (97 to 104 atoms): 1,541 to 4,096 s each on 16 vCPUs (AMD EPYC, Intel Xeon).", "r²SCAN+rVV10 force constants in VASP, 4 runs (97 to 104 atoms): 954 to 1,669 s each on 16 vCPUs (AMD EPYC).", "r²SCAN+rVV10 elastic constants in VASP, 6 runs (97 to 104 atoms): 1,031 to 1,891 s each on 16 vCPUs (AMD EPYC, Intel Xeon).", "HSE06 levels in VASP, 4 runs (97 to 104 atoms): 275 to 507 s each on 16 vCPUs (AMD EPYC, Intel Xeon).", "r²SCAN optical spectrum in VASP, 4 runs (97 to 104 atoms): 1,121 to 1,322 s each on 16 vCPUs (AMD EPYC, Intel Xeon)."]}